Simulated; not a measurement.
{"formula": "Mg6MnVO8", "space_group": "P4/mmm", "property": "band gap", "method": {"name": "HSE06, without phonons or spin–orbit coupling", "program": "dft", "known_error": "In our tests on 44 magnetic insulators of 3d metals, HSE06 missed the measured gap, mostly an edge of absorption, by 0.7 eV on average, and was usually too wide."}, "notes": ["Excitations within a partly filled d shell can absorb light far below this gap.", "The remaining notes are on the crystal's structure and ground state.", "r²SCAN+U can choose the wrong magnetic order, or give one to a crystal that really has none."], "caution": "The crystal's structure or ground state is in some doubt; see the notes after the results.", "structure": {"cell": {"a": 4.258, "c": 8.52}, "sites": [["Mg", "1a", 0, 0, 0], ["Mg", "1c", 0.5, 0.5, 0], ["Mg", "4i", 0, 0.5, 0.2468], ["Mn", "1b", 0, 0, 0.5], ["V", "1d", 0.5, 0.5, 0.5], ["O", "2e", 0, 0.5, 0.5], ["O", "2f", 0, 0.5, 0], ["O", "2g", 0, 0, 0.242], ["O", "2h", 0.5, 0.5, 0.2456]], "relaxed_in": "r²SCAN+U (U = 1.7 eV on Mn and 1 eV on V)", "starting_structure": "a calculated one from the Materials Project"}, "values": {"band_gap_eV": 2.82, "gap_type": null, "least_direct_gap_eV": null, "sizes_of_the_largest_moments_within_atomic_spheres_μB": {"Mn": 4.15, "V": 2.2}}, "ground_state": {"method": "r²SCAN+U", "program": "dft", "energy_above_hull_meV_per_atom": 36, "band_gap_eV": 2.15, "magnetic_order": "antiferromagnetic", "kind_of_order_is_decided_in_this_method": false}, "notes_on_the_results": {"notes": ["Whether the gap is direct is left open, since the calculated cell, of 32 atoms, is nearly 16 copies of a smaller one, whose bands it folds together.", "The remaining notes are on the crystal's structure and ground state.", "The lowest calculated mixture of competing phases rests on the fitted energy of Mn, with which that metal's compounds are usually off by 0.1 eV for each of its atoms, and seldom by over 0.3. Alloys and other metal-rich compounds of Mn are left out in r²SCAN+U, and one of them might lower the mixture.", "The magnetic order is undecided, since the lowest states are too close to rank with confidence.", "In rougher runs, whose k-points may differ, another magnetic order lies only 1.1 meV per Mn or V atom above the one that is given, and has a gap in r²SCAN+U that is about 0.4 eV narrower.", "In its magnetic order, a distortion strains the crystal by up to 0.4%, which is averaged out in the structure that is given."]}, "run_times": {"this_property": ["HSE06 single point with band energies (32 atoms, 24 k-points, bands at 4 k-points, spin-polarised): 42 s on 16 vCPUs (AMD EPYC)."]}}